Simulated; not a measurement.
{"formula": "AgAlS2", "space_group": "I-42d", "property": "self-trapping of a carrier as a small polaron", "of": {"carrier": "hole"}, "method": {"name": "r²SCAN supercell at one k-point, searched from several distortions in PBEsol, with the carrier's self-interaction avoided by taking its energy from an orbital of the distorted, neutral cell and its forces from a run with a twentieth of it, and corrected for the cell's size", "program": "VASP 6.6.1, with our DFT code for the permittivities, and pydefect 0.10.1 for the correction", "known_error": "In 34 cases in oxides and halides, of which only three were free holes, it agreed with measurement on whether a carrier traps itself."}, "notes": ["The remaining notes are on the crystal's structure and ground state.", "r²SCAN puts Cu's and Ag's filled d levels too high, so such a compound's gap is typically 0.6 to 1.1 eV too narrow, and can close."], "caution": "Some of these results are doubtful; see the notes after them.", "values": {"trapping_energy_eV": null}, "structure": {"cell": {"a": 5.732, "c": 10.34}, "sites": [["Ag", "4a", 0, 0, 0], ["Al", "4b", 0, 0, 0.5], ["S", "8d", 0.2953, 0.25, 0.125]], "relaxed_in": "r²SCAN", "starting_structure": "a measured one from the Crystallography Open Database"}, "ground_state": {"method": "r²SCAN", "program": "our DFT code", "energy_above_hull_meV_per_atom": 0, "magnetic_order": "none"}, "notes_on_the_results": {"notes": ["The supercell has 48 atoms, and its images lie 10.4 Å apart. In that cell, at one mean-value k-point, away from Γ, VASP relaxed five starting distortions with PBEsol, and then with r²SCAN the lowest that stayed localised and the likeliest that didn't. In r²SCAN, at that k-point, the undistorted cell's highest filled orbital is 52% on Ag and 48% on S, counting only what lies within spheres about the atoms. The hole's level is the energy of the highest filled orbital of the distorted, neutral cell.", "The numbers below aren't settled, and the hole may not be trapped at all, since it is spread over many atoms, and bound only by the correction for the cell's size.", "The hole may trap itself, but gains only 0.06 eV over a free one at the valence-band top, which is within this method's error. Its level lies 0.30 eV above that edge, and the distortion costs 0.24 eV of that. In this small cell the hole is on the verge of spreading out, so these numbers are for the lowest-energy structure in which it stayed localised. The true polaron may be a little wider, with a slightly different energy, and its level's depth is less certain than usual.", "23% of its orbital is on one Ag, with 11% on another Ag and 16% in all on two S nearby. The first Ag's 4 bonds to S, of 2.57 Å, change by between −0.06 and +0.01 Å.", "These energies already include pydefect's correction for the cell's small size, mostly for the ions' polarisation beyond it. It lowers the hole's energy by 0.11 eV and deepens its level by 0.21 eV, but those parts depend on the supercell, and only the totals belong to the crystal. The correction uses a high-frequency permittivity of 5.0 to 5.4 by axis, and a static permittivity of 7.5 to 7.7 by axis.", "Other starting structures left the hole on a single Ag (one with 4 S neighbours) but with another distortion, 0.15 eV higher.", "Hopping barrier: not settled, since hops are searched for in PBEsol, which doesn't hold the hole in this state."]}, "run_times": {"this_property": ["Our DFT code, r²SCAN single point (8 atoms, 75 k-points): 3 s on 4 vCPUs (AMD EPYC).", "Our DFT code, r²SCAN DFPT Γ-point phonons, permittivity and Born charges with their ground state (8 atoms, 5×5×5 k-mesh, 5×5×5 k-mesh for the density and further k-points of its own for the field's response): 40 s on 16 vCPUs (Intel Xeon).", "pydefect, finite-size charge corrections, 5 runs: 2 s each on 4 vCPUs (AMD EPYC), summing to 10 s."]}}